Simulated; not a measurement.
{"formula": "CsKNa2Se2", "space_group": "P4mm", "property": "Bader charges", "method": {"name": "r²SCAN+rVV10, with Bader's analysis of the density", "program": "our DFT code", "known_error": "In our tests on over 100 crystals, our DFT code's and VASP's mean charges of an element differed by 0.01 e in the median, and by about 0.3 e at most, in perchlorates, where our DFT code's match a calculation with all the electrons."}, "notes": ["A Bader charge is not an oxidation state: in a salt it's usually smaller, and in an alloy it also counts how the atoms share the space.", "Our own script averages the atoms' charges, and gives any maximum of the density on a bond between two like atoms of a non-metal or metalloid to those atoms.", "The remaining notes are on the crystal's structure and ground state.", "The gap in r²SCAN+rVV10 is typically 20 to 30% too narrow, by our tests."], "structure": {"cell": {"a": 4.848, "c": 7.898}, "sites": [["Cs", "1a", 0, 0, 0], ["K", "1b", 0.5, 0.5, 0.3022], ["Na", "2c", 0.5, 0, 0.6468], ["Se", "1a", 0, 0, 0.4411], ["Se", "1b", 0.5, 0.5, 0.8519]], "relaxed_in": "r²SCAN+rVV10", "starting_structure": "a calculated one from the Open Quantum Materials Database"}, "values": {"mean_charges_e": {"Cs": 0.71, "K": 0.81, "Na": 0.81, "Se": -1.57}, "mean_basin_volumes_Å3": {"Cs": 40.0, "K": 25.3, "Na": 10.0, "Se": 50.0}}, "ground_state": {"method": "r²SCAN+rVV10", "program": "our DFT code", "energy_above_hull_meV_per_atom": 24, "magnetic_order": "none"}, "run_times": {"this_property": ["Our DFT code, r²SCAN+rVV10 single point with Bader charges (6 atoms, 192 k-points): 16 s on 4 vCPUs (Intel Xeon)."]}}